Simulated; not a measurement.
{"formula": "AcCuPuO6", "space_group": "C2", "property": "magnetic ground state among collinear orders", "method": {"name": "r²SCAN", "program": "dft", "known_error": "On compounds of Ce, Yb and the actinides in our tests, it told rightly whether a magnet has a net moment or is an antiferromagnet in 29 of 41, and gave moments to 30 of 43 that have no magnetic order."}, "notes": ["The moments are spins alone, and a site's is that within a sphere whose radius is about 0.4 of its atom's shortest bond.", "A label such as O1 counts that element's sites, in the structure's order.", "The values with spin–orbit coupling rest on a further run, with no atom moved and the spins started along c. All the others leave it out. A small change in an actinide's spin doesn't show that the coupling matters little.", "A partly filled 5f shell has several states in r²SCAN, and a calculation can end in one that is up to 0.1 eV per atom above the lowest, with another gap and another ranking of the magnetic orders.", "The moments on plutonium are the spins alone, without the orbital moment, which opposes the spin and is usually as large or larger. The real moments on plutonium, and their order, may be quite different, or they may vanish.", "r²SCAN puts the filled 5f levels of plutonium too high and the empty ones too low, so the real gap may be much wider than r²SCAN's, as it was by 1.5 to 2 eV in our tests of three dioxides.", "With spin–orbit coupling a gap in r²SCAN is usually too narrow, so it needn't be nearer the real one than the gap without."], "caution": "Some of these results are doubtful; see the notes after them.", "structure": {"cell": {"a": 5.645, "b": 8.812, "c": 5.432, "beta": 94.01}, "sites": [["Cu", "2a", 0, 0, 0], ["Ac", "2b", 0, 0.303, 0.5], ["Pu", "2a", 0, 0.6622, 0], ["O", "4c", 0.128, 0.8326, 0.2135], ["O", "4c", 0.1463, 0.5177, 0.2329], ["O", "4c", 0.1879, 0.1512, 0.184]], "relaxed_in": "r²SCAN", "starting_structure": "a calculated one from the Alexandria database"}, "values": {"magnetic_order": "antiferromagnetic", "kind_of_order_is_decided_in_this_method": true, "net_moment_μB_per_formula_unit": 0.0, "site_moments_μB": {"Cu": [0.64, -0.64], "Pu": [1.15, -1.15], "O1": [0.14, -0.14], "O2": [0.08, -0.08], "O3": [0.13, -0.13]}, "with_spin_orbit": {"sizes_of_spin_moments_μB": {"Cu": 0.64, "Pu": 1.06}}, "without_it_on_the_same_k_points": {"sizes_of_spin_moments_μB": {"Cu": 0.64, "Pu": 1.15}}, "list_of_orders": [{"order": "the ground state's order (spins opposed in all of the Cu–Pu pairs at 2.98 Å, all at 3.17 Å and all of the Cu–Cu pairs at 5.41 Å)", "energy_meV_per_magnetic_atom": -4.9}, {"order": "Cu opposed to Pu (spins opposed in all of the Cu–Pu pairs at 2.98 Å, all at 3.17 Å and none of the Cu–Cu pairs at 5.41 Å)", "energy_meV_per_magnetic_atom": -4.3}, {"order": "spins opposed in all of the Cu–Pu pairs at 2.98 Å, half at 3.17 Å and none of the Cu–Cu pairs at 5.41 Å", "energy_meV_per_magnetic_atom": -3.9}, {"order": "parallel spins", "energy_meV_per_magnetic_atom": 0}]}, "ground_state": {"method": "r²SCAN", "program": "dft", "energy_above_hull_meV_per_atom": 58}, "notes_on_the_results": {"notes": ["By their coarse meshes of k-points, the list's energies can be several meV off.", "Spins are opposed in all of the Cu–Pu pairs at 2.98 Å and in all at 3.16 Å.", "This is the lowest state found from 13 collinear starts. The list's distances and energies, per Cu or Pu atom, are from rougher runs with fewer k-points, on the structure relaxed from parallel spins. With the two compared states relaxed and with the full k-points, this state lies 5.4 meV per Cu or Pu atom below parallel spins. The list leaves out further states, from −3.7 up."]}}